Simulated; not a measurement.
{"material": "amorphous Co₇₃Zr₁₅B₁₂", "nominal_atomic_percent": {"B": 12.0, "Co": 73.0, "Zr": 15.0}, "how_its_cells_were_made": "The learned potential PET-OMat-S 1.0 cooled 4 melts of about 100 atoms (starting temperature 3300 to 3500 K) at 91 to 96 K/ps, with its pressure corrected to DFT's, to 45% of their starting temperature, and then to 300 K in a few ps. VASP, in r²SCAN at one k-point, with collinear spin from a ferromagnetic start, then relaxed each glass's atoms and volume at 0 K. So fast a quench leaves more disorder than a real glass has, and the composition may really crystallise or unmix.", "cell": "Number 4 of 4. One cell's values scatter about the glass's.", "atoms_in_the_cell": {"B": 12, "Co": 74, "Zr": 15}, "structure": {"method": "A learned potential's quench, relaxed in r²SCAN by VASP.", "cubic_cell_side_angstrom": 10.616, "positions_angstrom": {"B": [[0.6, 7.43, 2.5], [1.36, 10.29, 6.34], [7.23, 4.81, 4.79], [4.7, 5.03, 0.32], [1.92, 2.01, 4.25], [9.86, 6.0, 5.94], [10.27, 1.25, 1.33], [8.19, 4.31, 9.19], [9.9, 9.7, 3.85], [6.13, 9.33, 5.08], [2.8, 0.52, 3.6], [8.16, 0.68, 6.46]], "Co": [[7.32, 9.41, 6.82], [4.82, 10.23, 6.68], [2.08, 7.03, 9.05], [2.96, 9.16, 5.53], [1.1, 5.13, 5.5], [2.14, 6.49, 3.71], [3.91, 5.32, 2.25], [2.66, 5.25, 10.44], [5.85, 5.66, 6.04], [3.57, 8.53, 7.96], [3.45, 0.45, 1.64], [0.01, 4.07, 7.34], [5.81, 0.48, 1.42], [2.33, 3.22, 5.88], [6.34, 0.81, 5.49], [8.58, 5.36, 7.47], [6.67, 1.16, 7.92], [2.83, 6.88, 6.32], [2.8, 7.31, 1.59], [9.22, 8.2, 0.69], [0.77, 3.26, 0.68], [0.34, 9.57, 2.06], [9.03, 4.27, 5.29], [6.45, 5.2, 9.94], [2.07, 3.94, 3.48], [7.37, 3.3, 3.24], [6.62, 9.08, 2.99], [1.37, 1.44, 2.43], [2.79, 0.17, 7.87], [6.93, 2.74, 9.82], [8.23, 1.89, 1.28], [5.67, 4.98, 3.66], [2.48, 9.09, 3.0], [9.84, 9.98, 6.12], [8.31, 6.51, 9.91], [4.54, 1.94, 7.07], [5.99, 3.53, 1.31], [1.0, 0.01, 4.38], [0.46, 6.51, 7.43], [9.65, 6.07, 1.49], [8.27, 5.39, 3.18], [8.09, 10.01, 4.55], [6.95, 1.06, 3.25], [9.14, 8.01, 3.0], [3.59, 5.09, 4.89], [4.65, 10.3, 3.9], [4.53, 7.2, 0.14], [4.56, 3.63, 9.42], [0.82, 7.42, 0.47], [1.34, 8.7, 7.51], [8.37, 2.84, 7.33], [6.5, 3.23, 5.71], [1.28, 5.39, 1.77], [9.26, 7.9, 7.23], [0.55, 0.06, 8.45], [9.83, 10.35, 10.52], [10.36, 5.95, 3.83], [4.71, 9.04, 1.61], [6.44, 4.1, 7.87], [7.45, 0.37, 10.23], [8.35, 4.25, 0.71], [8.88, 0.11, 8.23], [7.04, 7.01, 7.9], [8.22, 8.73, 9.17], [2.96, 0.92, 5.61], [4.32, 4.07, 6.8], [1.36, 1.05, 0.06], [2.26, 4.97, 7.66], [5.33, 7.95, 6.46], [10.49, 8.26, 9.23], [9.65, 0.96, 3.28], [8.45, 1.95, 4.98], [6.94, 8.8, 0.64], [8.44, 10.17, 1.92]], "Zr": [[5.73, 9.14, 9.07], [9.65, 2.24, 9.55], [4.64, 1.19, 9.73], [4.54, 6.12, 8.43], [10.11, 3.43, 2.96], [7.78, 7.27, 5.07], [3.24, 3.04, 1.18], [4.57, 2.44, 4.02], [0.58, 8.03, 5.06], [4.59, 7.51, 4.0], [0.12, 1.84, 6.18], [6.59, 6.41, 1.63], [2.44, 9.36, 10.32], [10.59, 5.22, 9.68], [2.11, 2.7, 8.73]]}}, "density": {"method": "The volume that VASP's r²SCAN gave after the learned potential's quench.", "known_error": "Against 31 measured amorphous metals it was 3% high on average, and its root-mean-square error in a change was 9%.", "g_per_cm3": 8.13}}